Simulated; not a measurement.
{"formula": "KInS2", "space_group": "C2/c", "property": "refractive index and optical absorption", "method": {"name": "r²SCAN+rVV10 by independent particles, moved to HSE06's gap, without excitons, local fields, phonons or spin–orbit coupling", "program": "dft", "known_error": "In our tests on 54 crystals with direct gaps over 1.2 eV, it missed the refractive index measured below the gap by 3% on average, while Abbe numbers were about a quarter too high, and absorption near the edge was often only half the measured."}, "notes": ["The onsets share the error of HSE06's gap. In our tests on 150 semiconductors to which it gave 1 to 4 eV, HSE06 missed the measured gap by 0.3 eV on average, and was up to about 1 eV too narrow in ionic ones.", "The remaining notes are on the crystal's structure and ground state.", "The gap in r²SCAN+rVV10 is typically 20 to 30% too narrow, by our tests."], "values": {"refractive_index_at_long_wavelengths": 2.07, "electronic_permittivity": 4.3, "refractive_index_at_589_nm": 2.16, "refractive_index_at_589_nm_by_polarisation": {"at 39° from c": 2.15, "along b": 2.17, "at 27° from a": 2.17}, "birefringence_at_long_wavelengths": 0.016, "birefringence_at_589_nm": 0.023, "abbe_number": 16, "onset_of_direct_absorption_at_1_per_μm_eV": 3.27, "onset_above_band_gap_eV": 0.03, "onset_of_direct_absorption_at_10_per_μm_eV": 3.99, "direct_absorption_at_589_nm_per_μm": 0, "efficiency_of_an_ideal_solar_cell_0.5_μm_thick_by_direct_absorption_percent": 2.3}, "structure": {"cell": {"a": 10.991, "b": 10.99, "c": 14.999, "beta": 101.72}, "sites": [["K", "8f", 0.0412, 0.1966, 0.3819], ["K", "8f", 0.2089, 0.4506, 0.1195], ["In", "8f", 0.0992, 0.1827, 0.6549], ["In", "8f", 0.1497, 0.4309, 0.8479], ["S", "4e", 0, 0.4336, 0.25], ["S", "4e", 0, 0.9536, 0.25], ["S", "8f", 0.0443, 0.3146, 0.9494], ["S", "8f", 0.2008, 0.0627, 0.5522], ["S", "8f", 0.2387, 0.1959, 0.2447]], "relaxed_in": "r²SCAN+rVV10", "starting_structure": "a measured one from the Crystallography Open Database"}, "ground_state": {"method": "r²SCAN+rVV10", "program": "dft", "energy_above_hull_meV_per_atom": 0, "magnetic_order": "none"}, "notes_on_the_results": {"notes": ["Every transition is moved up by 0.58 eV, which makes the least direct gap 3.24 eV, as in HSE06. That is also its band gap.", "The transition across r²SCAN+rVV10's least direct gap, at Γ, is allowed: its Kane energy 2|p|²/m is 4.02 eV, as a mean over polarisations. That is summed over the 2 transitions within about 0.03 eV of the lowest.", "Some polarisation reaches 1 per μm at 3.26 eV, and at 3.66 eV all of them do, a spread of 0.40 eV. The first polarisation lies at 5° from a and the last perpendicular to the ab plane, 85° apart.", "Up to 10 eV, the mean ε₂, smoothed by 0.1 eV, has peaks of 6.7 at 6.4 eV and 7.6 at 7.3 eV."]}, "run_times": {"this_property": ["HSE06 single point with band energies (32 atoms, 12 k-points, bands at 3 k-points): 27 s on 32 vCPUs (AMD EPYC).", "r²SCAN+rVV10 single point with independent-particle optics, 2 runs (32 atoms, 24 k-points): 25 s (1 k-point for the optics, 67 empty bands) and 12 min (157 empty bands, k·p interpolation between the k-points) on 16 vCPUs (AMD EPYC).", "Together these used 3.5 vCPU-hours."]}}